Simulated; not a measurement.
{"material": "amorphous SiO₂/largely crystalline HfO₂ with an oxide layer of 50% B and 50% In", "family": "dipole layers between amorphous silica and largely crystalline hafnia", "design": {"dopant": "B", "codopant": "In", "share": 50}, "added_cations_1e14_per_cm2": {"B": 3.63, "In": 3.63}, "method": "Learned potentials made this structure. NEP89 quenched the two films, and PET-MAD relaxed them, and then, with every mass set to 25 u, melted the middle of the stack at 5000 K, held it at 3200 K for 4.5 ps, cooled it to 1400 K in 9 ps and then to 100 K, and relaxed it. r²SCAN at 500 eV (PAW, Γ point, dipole correction) then relaxed it for up to 12 steps, towards 0.12 eV/Å. Atoms tagged 0 stayed where the potentials put them, and those tagged 2 moved as one body. The undoped stacks' and crystalline oxides' values were calculated beforehand in the DFT code, with the same PAW files. A threshold shift is the vacuum step of a blank, which is the same stack with a layer of HfO₂, less this stack's.", "check_against_measurements": "This method missed its check: for six elements, differences between mean shifts were 0.32 V off, where 0.25 was allowed and predicting no change gives 0.44. That supports a large change's direction, and not its size. The other quantities are unchecked. No measured shift was compared for B. No measured shift was compared for In.", "limits": "There is no silicon channel, gate metal or fixed charge, and the layer was put at the interface by hand. The potentials have no explicit long-range electrostatics. PET-MAD's energies favour large dipoles more than r²SCAN's do, so it probably exaggerates differences between layers. The slab's free faces can set its gap. The melt's height is fixed by an assumed volume for each oxide, which the added thickness mostly repeats.", "note": "This is one small glass. Its step scatters from glass to glass by 0.6 to 1.2 V, depending on the layer, so only the mean of many is a prediction. A state's shares are as the DFT code divides it among the atoms, and another division would give other shares.", "zero_of_the_shifts": "The blank only adds HfO₂ to HfO₂, which should shift nothing, yet its vacuum step lies 0.26 ± 0.05 V from that of the stack with no layer, for an unknown cause. So the zero of these shifts is unsure by about that much, and those from the blank were mostly more negative than the measured ones. This layer's mean shift is negative from the blank and positive from the stack with no layer, so the calculation doesn't show which way it moves a threshold.", "threshold_shift_of_all_cells_V": {"mean": -0.071, "standard_error": 0.074, "cells": 126, "mean_from_the_stack_with_no_layer": 0.189}, "r2SCAN": {"vacuum_step_hafnia_less_silica_eV": -0.16, "slab_gap_eV": 2.966, "highest_filled_state_shares": {"Si": 0.0, "O": 0.95, "Hf": 0.05, "B": 0.0, "In": 0.0}, "lowest_empty_state_shares": {"Si": 0.0, "O": 0.53, "Hf": 0.09, "B": 0.02, "In": 0.35}, "threshold_shift_V": -0.801, "largest_force_left_eV_per_angstrom": 0.087, "dopants": {"B": {"effective_coordination_number": 2.96, "oxygen_bond_angstrom": 1.369, "share_of_its_oxygens_on_Si": 0.42, "share_of_its_oxygens_on_Hf": 0.58}, "In": {"effective_coordination_number": 4.48, "oxygen_bond_angstrom": 2.097, "share_of_its_oxygens_on_Si": 0.06, "share_of_its_oxygens_on_Hf": 0.82}}, "Si_O_Si_bridges": 44, "oxygens_on_one_Si": 8, "O_O_bonds": 0}, "structure_from_the_learned_potentials": {"cell_angstrom": [10.5, 10.5, 29.0], "elements": "Si O Si O O Si Si O Si O O O O Si O Si O O O O Si O Si O O Si Si Si O O O O Si O O Si O O O Si O O O Si O Si O O O O O O O Si Si O O O O O O O Si Si Si O Si O O Si O O Hf Hf Hf Hf Hf O O O Hf Hf O Hf Hf O O O O O O Hf O O O O O O Hf Hf O Hf O O O O O O Hf O O O Hf O Hf O Hf Hf O O O O O Hf O Hf O O O O O Hf Hf O Hf Hf O O O O O O O O O B O O O B O B O In O In O O In O O O B In", "tags": "11110010100100000000010111100001010100101010001010110011000111111111001122212222211122112112121211111212111212122212112122121212122112212111212211111111111111111111", "positions_angstrom": [[7.206, 4.792, 9.18], [1.689, 2.78, 11.693], [10.323, 9.781, 12.143], [0.123, 8.381, 12.85], [0.617, 8.298, 5.845], [5.634, 7.336, 8.525], [4.936, 3.274, 10.813], [6.863, 6.361, 8.975], [7.42, 7.23, 12.957], [8.092, 10.269, 7.921], [0.619, 5.64, 5.98], [4.749, 7.793, 9.803], [3.835, 1.949, 5.354], [0.667, 4.243, 6.81], [4.625, 6.351, 7.699], [8.202, 0.136, 6.326], [4.425, 3.103, 7.596], [7.179, 9.641, 5.514], [0.771, 4.534, 8.409], [8.822, 2.155, 8.555], [4.677, 1.736, 8.434], [6.087, 3.944, 9.936], [8.435, 2.931, 7.188], [10.384, 9.575, 10.508], [5.46, 2.641, 12.201], [3.365, 5.49, 12.248], [2.064, 1.2, 11.65], [1.352, 7.004, 6.44], [7.817, 1.752, 6.203], [5.42, 7.312, 5.353], [9.778, 3.491, 6.488], [8.874, 10.36, 12.637], [3.579, 0.453, 5.997], [3.524, 0.907, 12.305], [2.006, 3.444, 6.378], [3.252, 7.473, 10.341], [9.753, 10.49, 5.846], [1.272, 7.04, 8.074], [3.382, 7.078, 11.936], [5.799, 8.831, 5.919], [2.295, 8.694, 9.947], [2.869, 7.014, 5.892], [0.936, 0.417, 12.547], [7.788, 0.97, 8.969], [6.238, 1.427, 8.758], [0.658, 9.84, 6.342], [6.124, 0.166, 12.542], [2.009, 0.063, 5.788], [0.021, 6.249, 10.363], [0.725, 9.852, 7.951], [7.751, 0.312, 10.438], [7.265, 8.457, 11.891], [3.978, 0.544, 7.575], [3.627, 3.347, 6.2], [9.445, 5.406, 11.264], [1.855, 0.697, 10.101], [5.976, 8.555, 7.512], [4.214, 4.76, 5.601], [7.401, 4.099, 7.711], [1.913, 4.901, 12.745], [8.632, 6.273, 12.377], [4.142, 2.158, 9.922], [4.996, 1.262, 12.969], [1.1, 5.919, 9.205], [7.464, 10.087, 11.867], [3.997, 4.515, 11.18], [1.176, 9.817, 9.541], [8.479, 4.732, 10.165], [4.566, 9.791, 5.436], [4.319, 6.324, 6.096], [9.566, 7.381, 16.343], [2.57, 6.055, 9.864], [6.877, 4.411, 22.115], [9.464, 2.658, 23.214], [4.214, 9.66, 23.207], [2.425, 4.487, 15.012], [9.466, 9.658, 23.211], [8.318, 0.911, 23.639], [5.468, 6.159, 21.631], [2.746, 6.16, 21.826], [1.63, 4.411, 22.118], [5.962, 6.124, 19.374], [1.526, 4.412, 19.85], [1.338, 2.53, 18.76], [9.464, 6.157, 23.213], [5.508, 4.414, 23.59], [6.536, 7.974, 19.95], [1.363, 4.027, 17.151], [0.258, 7.913, 23.58], [1.379, 7.931, 20.079], [6.948, 2.627, 17.65], [1.631, 7.911, 22.11], [6.994, 6.349, 17.438], [8.316, 4.411, 23.642], [4.124, 5.191, 13.695], [0.257, 4.406, 23.588], [3.581, 9.166, 18.841], [1.718, 0.994, 20.018], [1.738, 9.684, 19.306], [3.989, 1.279, 16.324], [3.637, 3.271, 16.178], [6.88, 7.906, 22.112], [2.184, 8.415, 15.442], [2.743, 2.663, 21.83], [6.765, 0.866, 19.852], [6.153, 4.85, 14.886], [2.62, 0.273, 14.892], [0.219, 2.653, 21.632], [5.483, 2.719, 19.253], [7.998, 6.157, 21.82], [2.079, 1.279, 17.28], [5.465, 2.669, 21.63], [6.881, 0.911, 22.112], [2.743, 9.661, 21.818], [0.591, 6.142, 19.585], [5.507, 0.912, 23.579], [6.916, 4.416, 16.632], [5.527, 9.696, 19.219], [8.317, 7.904, 23.639], [3.552, 5.837, 16.218], [7.993, 2.662, 21.825], [3.067, 7.914, 23.637], [1.62, 6.458, 17.881], [4.214, 2.662, 23.216], [10.031, 1.981, 18.296], [1.628, 0.91, 22.112], [1.212, 3.001, 14.52], [3.067, 0.909, 23.638], [0.916, 5.863, 15.09], [0.216, 9.662, 21.626], [5.508, 7.911, 23.583], [7.637, 8.034, 16.506], [10.304, 5.412, 16.751], [3.067, 4.414, 23.647], [4.216, 6.161, 23.216], [3.249, 4.801, 17.937], [5.466, 9.656, 21.623], [4.051, 9.514, 16.174], [10.268, 10.094, 15.649], [6.65, 4.346, 20.039], [0.223, 6.156, 21.633], [4.086, 6.456, 18.899], [0.257, 0.906, 23.586], [7.99, 9.658, 21.83], [9.527, 5.704, 18.6], [1.082, 3.883, 12.178], [8.801, 4.329, 16.16], [7.55, 7.777, 14.501], [5.006, 1.421, 14.563], [9.995, 9.771, 16.964], [6.232, 9.003, 17.549], [2.922, 9.558, 15.408], [5.325, 4.457, 18.006], [0.331, 7.886, 14.75], [4.918, 0.977, 18.125], [8.222, 1.173, 18.333], [10.276, 4.196, 11.979], [8.651, 9.804, 17.343], [0.888, 1.294, 15.437], [0.45, 9.484, 17.869], [3.514, 3.058, 19.041], [6.064, 6.292, 12.963], [5.513, 5.448, 13.887], [3.331, 7.691, 17.175]]}, "structure_after_r2SCAN": {"cell_angstrom": [10.5, 10.5, 29.0], "elements": "Si O Si O O Si Si O Si O O O O Si O Si O O O O Si O Si O O Si Si Si O O O O Si O O Si O O O Si O O O Si O Si O O O O O O O Si Si O O O O O O O Si Si Si O Si O O Si O O Hf Hf Hf Hf Hf O O O Hf Hf O Hf Hf O O O O O O Hf O O O O O O Hf Hf O Hf O O O O O O Hf O O O Hf O Hf O Hf Hf O O O O O Hf O Hf O O O O O Hf Hf O Hf Hf O O O O O O O O O B O O O B O B O In O In O O In O O O B In", "tags": "11110010100100000000010111100001010100101010001010110011000111111111001122212222211122112112121211111212111212122212112122121212122112212111212211111111111111111111", "positions_angstrom": [[7.257, 4.802, 9.182], [1.775, 2.775, 11.629], [10.364, 9.801, 12.109], [0.185, 8.38, 12.747], [0.617, 8.298, 5.845], [5.634, 7.336, 8.525], [4.996, 3.277, 10.791], [6.863, 6.361, 8.975], [7.496, 7.224, 12.87], [8.092, 10.269, 7.921], [0.619, 5.64, 5.98], [4.761, 7.827, 9.79], [3.835, 1.949, 5.354], [0.667, 4.243, 6.81], [4.625, 6.351, 7.699], [8.202, 0.136, 6.326], [4.425, 3.103, 7.596], [7.179, 9.641, 5.514], [0.771, 4.534, 8.409], [8.822, 2.155, 8.555], [4.677, 1.736, 8.434], [6.202, 3.901, 9.959], [8.435, 2.931, 7.188], [10.389, 9.632, 10.471], [5.504, 2.62, 12.167], [3.429, 5.499, 12.186], [2.127, 1.196, 11.611], [1.352, 7.004, 6.44], [7.817, 1.752, 6.203], [5.42, 7.312, 5.353], [9.778, 3.491, 6.488], [8.914, 10.355, 12.625], [3.579, 0.453, 5.997], [3.585, 0.879, 12.256], [2.006, 3.444, 6.378], [3.266, 7.487, 10.319], [9.753, 10.49, 5.846], [1.272, 7.04, 8.074], [3.402, 7.093, 11.905], [5.799, 8.831, 5.919], [2.29, 8.688, 9.925], [2.869, 7.014, 5.892], [0.984, 0.431, 12.505], [7.788, 0.97, 8.969], [6.238, 1.427, 8.758], [0.658, 9.84, 6.342], [6.158, 0.108, 12.479], [2.009, 0.063, 5.788], [0.115, 6.241, 10.39], [0.725, 9.852, 7.951], [7.796, 0.332, 10.431], [7.365, 8.437, 11.786], [3.978, 0.544, 7.575], [3.627, 3.347, 6.2], [9.526, 5.38, 11.252], [1.915, 0.692, 10.06], [5.976, 8.555, 7.512], [4.214, 4.76, 5.601], [7.401, 4.099, 7.711], [1.992, 4.893, 12.659], [8.71, 6.246, 12.351], [4.16, 2.182, 9.914], [5.059, 1.228, 12.915], [1.145, 5.91, 9.199], [7.521, 10.067, 11.833], [4.104, 4.562, 11.11], [1.192, 9.831, 9.526], [8.57, 4.764, 10.106], [4.566, 9.791, 5.436], [4.319, 6.324, 6.096], [9.693, 7.404, 16.207], [2.635, 6.056, 9.81], [7.069, 4.473, 21.947], [9.657, 2.719, 23.045], [4.406, 9.722, 23.038], [2.547, 4.489, 14.943], [9.659, 9.719, 23.043], [8.51, 0.973, 23.471], [5.66, 6.22, 21.462], [2.938, 6.222, 21.658], [1.823, 4.472, 21.949], [6.139, 6.179, 19.226], [1.72, 4.49, 19.674], [1.48, 2.59, 18.65], [9.656, 6.218, 23.044], [5.7, 4.475, 23.422], [6.728, 8.019, 19.79], [1.518, 4.07, 16.995], [0.45, 7.974, 23.411], [1.555, 7.988, 19.915], [7.089, 2.647, 17.488], [1.823, 7.973, 21.941], [7.142, 6.374, 17.282], [8.508, 4.472, 23.473], [4.221, 5.187, 13.605], [0.449, 4.468, 23.419], [3.741, 9.214, 18.703], [1.875, 1.043, 19.862], [1.896, 9.738, 19.143], [4.116, 1.3, 16.258], [3.779, 3.272, 16.048], [7.072, 7.967, 21.943], [2.384, 8.414, 15.218], [2.936, 2.724, 21.661], [6.946, 0.918, 19.699], [6.281, 4.809, 14.725], [2.743, 0.313, 14.798], [0.411, 2.714, 21.463], [5.65, 2.773, 19.125], [8.19, 6.218, 21.651], [2.213, 1.304, 17.178], [5.657, 2.73, 21.462], [7.073, 0.972, 21.943], [2.936, 9.723, 21.65], [0.753, 6.213, 19.426], [5.699, 0.974, 23.41], [7.047, 4.438, 16.487], [5.685, 9.743, 19.095], [8.51, 7.965, 23.471], [3.705, 5.854, 16.098], [8.185, 2.724, 21.656], [3.259, 7.976, 23.468], [1.776, 6.512, 17.725], [4.406, 2.724, 23.048], [10.194, 2.013, 18.111], [1.82, 0.972, 21.944], [1.333, 3.01, 14.366], [3.259, 0.971, 23.469], [1.048, 5.881, 14.966], [0.408, 9.723, 21.458], [5.7, 7.973, 23.414], [7.77, 8.069, 16.381], [10.422, 5.435, 16.613], [3.259, 4.476, 23.478], [4.408, 6.223, 23.047], [3.404, 4.853, 17.841], [5.659, 9.718, 21.455], [4.19, 9.54, 16.053], [10.41, 10.096, 15.492], [6.848, 4.402, 19.868], [0.415, 6.218, 21.464], [4.263, 6.52, 18.75], [0.45, 0.967, 23.417], [8.182, 9.72, 21.661], [9.688, 5.733, 18.46], [1.154, 3.853, 12.164], [8.931, 4.345, 16.016], [7.609, 7.799, 14.391], [5.139, 1.394, 14.497], [10.157, 9.772, 16.812], [6.389, 9.053, 17.416], [3.078, 9.585, 15.258], [5.473, 4.494, 17.878], [0.498, 7.905, 14.643], [5.059, 1.011, 18.036], [8.381, 1.201, 18.168], [10.341, 4.161, 11.964], [8.823, 9.82, 17.22], [1.013, 1.325, 15.352], [0.639, 9.469, 17.683], [3.671, 3.088, 18.893], [6.134, 6.299, 12.846], [5.612, 5.431, 13.766], [3.486, 7.728, 17.03]]}, "run_times": ["melt and quench of 2 cells with the learned potential PET-MAD, 64 runs (164 atoms): 2,041 to 6,182 s each on 4 vCPUs (AMD EPYC, Intel Xeon).", "r²SCAN relaxation, 128 runs (164 atoms): 115 to 1,090 s each on 16 vCPUs (AMD EPYC, Intel Xeon).", "HSE06 single point, 4 runs (164 atoms): 442 to 849 s each on 16 vCPUs (AMD EPYC, Intel Xeon)."]}